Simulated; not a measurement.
{"material": "amorphous Al₀.₅Si₀.₅O₁.₀₇N₀.₄₆ on Ga₂AsP", "family": "amorphous insulators on silicon, germanium and other cubic channels", "design": {"channel": "Ga2AsP", "host": "Si", "guest": "Al", "share": 0.5, "nitrogen": 0.3}, "what": "one periodic stack of amorphous Al₀.₅Si₀.₅O₁.₀₇N₀.₄₆ and Ga₂AsP(001), with two interfaces", "formula": "Al30Ga48As20N30O72P20Si30", "method": "A stack is periodic, with two abrupt interfaces on Ga₂AsP(001), and has no native oxide, interlayer, hydrogen or fixed charge. Both of the channel's faces end in Ga. The insulator has just enough extra anions to take the electrons of the faces' cut bonds. The channel is an unstrained, ordered cell of eight atoms, and not a random alloy. The insulator was melted and quenched between the faces by the learned potential PET-MAD, with every mass set to 25 u, under restraints that keep the channel whole, its back bonds free of anions, the anions apart and the film unpolarised. Then r²SCAN relaxed it for up to about eight steps at one k-point, with the channel's inner planes held, and lined up the two sides by the potentials at their atoms. The insulator's edges are medians over 6 cells of the glass alone, which PET-MAD quenched and r²SCAN relaxed. They are from PBE0 with 1/ε∞ of exact exchange, in one snapshot of PET-MAD's zero-point and 300 K vibrations. The channel's edges are HSE06's at r²SCAN's lattice, with the valence edge raised as spin–orbit coupling raises r²SCAN's. The code is our DFT code, but for the channel's lattice and spin–orbit shift and the glass's ε∞, which are VASP's.", "check_against_measurements": {"summary": "This method failed its check, against internal photoemission from one group on 12 channels and photoemission from seven groups on silicon. Between channels, a change in the insulator's conduction edge over the channel's valence edge was 0.68 eV off (root mean square), where 0.5 was allowed and predicting no change gives 0.70. A change of insulator was 0.69 eV off for electrons, against 0.64, and 0.87 for holes, against 0.92. Without silica, both were about twice as far off as predicting no change. Against internal photoemission, the conduction edges of insulators other than silica lay 0.5 eV too low on silicon, on average, and 0.5 eV too high on germanium. Barriers for holes were 0.7 eV too high on average, and Al₂O₃'s and HfO₂'s on silicon 0.9 to 2.3 eV too high. Nine of the alloy channels weren't compared, SiGe among them. The channel's gap, which the barrier for electrons subtracts, is unchecked, as are the density, the permittivity and the bonds.", "properties": {}}, "caveats": ["The potential feels no long-range field, and it sets where the ions near the interface end up, and so the interface's dipole. Melting eight pairs again in r²SCAN moved their mean barriers by up to 0.7 eV, and the standard errors leave that out.", "A stack has a gap if r²SCAN gives it over 0.3 eV at its one k-point. The others are averaged in, and the mean is unsound if they are the majority.", "By our own rule, a cell is partly crystallised if its cations' strongest Bragg peak is over half a perfect crystal's. Glassy ones have 0.15 to 0.4 of it, and some lie between.", "The hybrid's gaps of these glasses can miss those of real films by about 2 eV either way. Silica's is 9.9 eV against a measured 8.9 (Afanas'ev and Stesmans, 2000)."], "this_stack": {"electron_barrier_ev": 2.143, "hole_barrier_ev": 2.456, "r2scan_gap_at_one_k_point_ev": 1.601}, "mean_of_all_stacks": {"electron_barrier_ev": 2.477, "hole_barrier_ev": 2.123, "percent_with_a_gap": 90.0}, "partly_crystallised": false, "strongest_bragg_peak_of_the_cations": 0.204, "mean_atom_of_the_channel_faces": {"bonds_to_insulator_anions": 1.875, "bonds_to_insulator_cations": 0.312, "bonds_along_the_face": 0.0, "share_with_under_four_bonds": 0.188}, "largest_force_left_ev_angstrom": 0.055, "quench_ps": 13.8, "structure_from_learned_potential": {"lattice_angstrom": [[11.115, 0.0, 0.0], [0.0, 11.115, 0.0], [0.0, 0.0, 32.014]], "sites_fractional": [["Ga", 0.9971, 0.0199, 0.4397], ["Ga", 0.2078, 0.2262, 0.4263], ["Ga", 0.9937, 0.4849, 0.4373], ["Ga", 0.2363, 0.7137, 0.4442], ["Ga", 0.5511, 0.0464, 0.4441], ["Ga", 0.7617, 0.2678, 0.426], ["Ga", 0.5512, 0.503, 0.434], ["Ga", 0.7611, 0.7497, 0.4317], ["P", 0.1228, 0.3819, 0.3896], ["As", 0.3803, 0.1221, 0.3972], ["P", 0.1265, 0.8719, 0.4016], ["As", 0.3844, 0.6185, 0.3974], ["P", 0.6342, 0.3787, 0.3821], ["As", 0.8802, 0.1239, 0.3867], ["P", 0.6299, 0.8861, 0.3956], ["As", 0.8876, 0.6235, 0.3889], ["Ga", 0.0063, 0.2514, 0.3453], ["Ga", 0.2468, 0.9963, 0.3516], ["Ga", 0.0114, 0.7554, 0.3492], ["Ga", 0.2541, 0.5051, 0.3483], ["Ga", 0.5015, 0.2496, 0.3474], ["Ga", 0.7447, 0.9984, 0.3471], ["Ga", 0.5057, 0.7547, 0.3513], ["Ga", 0.754, 0.5087, 0.3446], ["P", 0.125, 0.125, 0.3038], ["As", 0.375, 0.375, 0.3038], ["P", 0.125, 0.625, 0.3038], ["As", 0.375, 0.875, 0.3038], ["P", 0.625, 0.125, 0.3038], ["As", 0.875, 0.375, 0.3038], ["P", 0.625, 0.625, 0.3038], ["As", 0.875, 0.875, 0.3038], ["Ga", 0.0044, 0.0, 0.2604], ["Ga", 0.2456, 0.25, 0.2604], ["Ga", 0.0044, 0.5, 0.2604], ["Ga", 0.2456, 0.75, 0.2604], ["Ga", 0.5044, 0.0, 0.2604], ["Ga", 0.7456, 0.25, 0.2604], ["Ga", 0.5044, 0.5, 0.2604], ["Ga", 0.7456, 0.75, 0.2604], ["P", 0.125, 0.375, 0.217], ["As", 0.375, 0.125, 0.217], ["P", 0.125, 0.875, 0.217], ["As", 0.375, 0.625, 0.217], ["P", 0.625, 0.375, 0.217], ["As", 0.875, 0.125, 0.217], ["P", 0.625, 0.875, 0.217], ["As", 0.875, 0.625, 0.217], ["Ga", 0.0044, 0.25, 0.1736], ["Ga", 0.2456, 0.0, 0.1736], ["Ga", 0.0044, 0.75, 0.1736], ["Ga", 0.2456, 0.5, 0.1736], ["Ga", 0.5044, 0.25, 0.1736], ["Ga", 0.7456, 0.0, 0.1736], ["Ga", 0.5044, 0.75, 0.1736], ["Ga", 0.7456, 0.5, 0.1736], ["P", 0.125, 0.125, 0.1302], ["As", 0.375, 0.375, 0.1302], ["P", 0.125, 0.625, 0.1302], ["As", 0.375, 0.875, 0.1302], ["P", 0.625, 0.125, 0.1302], ["As", 0.875, 0.375, 0.1302], ["P", 0.625, 0.625, 0.1302], ["As", 0.875, 0.875, 0.1302], ["Ga", 0.0002, 0.0072, 0.0879], ["Ga", 0.2546, 0.2359, 0.0876], ["Ga", 0.9993, 0.511, 0.0872], ["Ga", 0.2471, 0.7477, 0.0889], ["Ga", 0.5071, 0.004, 0.0852], ["Ga", 0.741, 0.2511, 0.0857], ["Ga", 0.503, 0.5025, 0.0865], ["Ga", 0.7444, 0.7535, 0.0841], ["P", 0.1263, 0.3712, 0.0501], ["As", 0.3932, 0.1354, 0.0387], ["P", 0.136, 0.889, 0.0484], ["As", 0.3663, 0.6242, 0.0439], ["P", 0.6249, 0.3812, 0.0432], ["As", 0.8644, 0.113, 0.0394], ["P", 0.6274, 0.8833, 0.0379], ["As", 0.8889, 0.6456, 0.0392], ["Ga", 0.9705, 0.283, 0.016], ["Ga", 0.2988, 0.9607, 0.0085], ["Ga", 0.0252, 0.7944, 0.9989], ["Ga", 0.2655, 0.4583, 0.0063], ["Ga", 0.5099, 0.2942, 0.9851], ["Ga", 0.7675, 0.9759, 0.9849], ["Ga", 0.4934, 0.7506, 0.0012], ["Ga", 0.7577, 0.504, 0.0045], ["N", 0.1408, 0.1263, 0.6804], ["O", 0.5369, 0.1196, 0.7334], ["O", 0.6531, 0.5977, 0.7937], ["Al", 0.7475, 0.4969, 0.4845], ["O", 0.8561, 0.8434, 0.5532], ["Al", 0.9501, 0.228, 0.4901], ["O", 0.8481, 0.4346, 0.7629], ["Si", 0.4051, 0.1467, 0.7125], ["O", 0.3511, 0.8365, 0.973], ["Al", 0.8256, 0.9368, 0.6613], ["Si", 0.5752, 0.7766, 0.6036], ["O", 0.147, 0.126, 0.6078], ["O", 0.5937, 0.6786, 0.898], ["Al", 0.4724, 0.87, 0.6726], ["O", 0.4707, 0.076, 0.5653], ["Al", 0.1181, 0.1225, 0.5519], ["O", 0.9902, 0.829, 0.7803], ["N", 0.4291, 0.3329, 0.5692], ["O", 0.1021, 0.5903, 0.4666], ["O", 0.6838, 0.6069, 0.4481], ["N", 0.8063, 0.5904, 0.5282], ["O", 0.6646, 0.2813, 0.9524], ["O", 0.2997, 0.2966, 0.6397], ["Si", 0.3296, 0.426, 0.6601], ["O", 0.3784, 0.9656, 0.8088], ["O", 0.0671, 0.0412, 0.7607], ["O", 0.6913, 0.1558, 0.817], ["O", 0.4569, 0.1647, 0.9518], ["N", 0.5044, 0.813, 0.5549], ["Al", 0.3496, 0.1234, 0.8004], ["Si", 0.1802, 0.108, 0.8633], ["N", 0.4147, 0.0682, 0.6636], ["O", 0.8958, 0.0663, 0.4865], ["Si", 0.3499, 0.4691, 0.5643], ["O", 0.0271, 0.5979, 0.8973], ["Al", 0.2849, 0.4895, 0.8289], ["Al", 0.2578, 0.7588, 0.9315], ["N", 0.5993, 0.4223, 0.4828], ["O", 0.9795, 0.379, 0.9085], ["O", 0.8155, 0.3291, 0.6768], ["O", 0.8557, 0.5681, 0.844], ["O", 0.6174, 0.4655, 0.5991], ["Si", 0.1455, 0.1349, 0.7348], ["Si", 0.2097, 0.827, 0.6799], ["O", 0.9567, 0.312, 0.8294], ["Si", 0.3797, 0.7206, 0.5403], ["O", 0.8213, 0.7167, 0.9319], ["O", 0.2582, 0.1701, 0.5362], ["N", 0.0916, 0.7757, 0.9457], ["N", 0.1059, 0.2807, 0.746], ["N", 0.6318, 0.3964, 0.8275], ["O", 0.3332, 0.7958, 0.8816], ["Si", 0.6883, 0.1724, 0.9176], ["Si", 0.103, 0.5824, 0.6911], ["N", 0.4662, 0.4721, 0.6767], ["Si", 0.4875, 0.4011, 0.724], ["Al", 0.1524, 0.2581, 0.6445], ["N", 0.2968, 0.0812, 0.7445], ["Si", 0.582, 0.3264, 0.5845], ["Al", 0.9582, 0.3081, 0.7749], ["Si", 0.6911, 0.6506, 0.9333], ["O", 0.0816, 0.9739, 0.5453], ["O", 0.0392, 0.3471, 0.6237], ["O", 0.2763, 0.7296, 0.5776], ["Al", 0.7503, 0.4192, 0.7187], ["O", 0.8517, 0.4148, 0.5956], ["O", 0.7124, 0.548, 0.6852], ["O", 0.8176, 0.8028, 0.6865], ["N", 0.8162, 0.2348, 0.8984], ["Al", 0.0041, 0.8692, 0.5722], ["O", 0.4371, 0.5825, 0.5509], ["Al", 0.9946, 0.9207, 0.8324], ["Al", 0.4421, 0.6681, 0.8824], ["O", 0.1728, 0.4649, 0.9501], ["Si", 0.5919, 0.2515, 0.8309], ["Si", 0.8803, 0.7229, 0.5211], ["O", 0.4664, 0.4844, 0.7643], ["N", 0.9456, 0.8016, 0.8698], ["N", 0.4258, 0.5629, 0.8398], ["Al", 0.5569, 0.079, 0.6307], ["Si", 0.9525, 0.2598, 0.8758], ["O", 0.2008, 0.6835, 0.664], ["Si", 0.7565, 0.2032, 0.65], ["O", 0.2352, 0.4517, 0.7807], ["O", 0.5791, 0.9143, 0.6252], ["O", 0.4773, 0.9668, 0.488], ["Al", 0.1573, 0.6235, 0.5189], ["N", 0.998, 0.2404, 0.544], ["Si", 0.9458, 0.7984, 0.9231], ["Si", 0.3953, 0.1971, 0.5429], ["O", 0.7386, 0.001, 0.7569], ["N", 0.8449, 0.8091, 0.4779], ["N", 0.6239, 0.2308, 0.6234], ["Si", 0.533, 0.9579, 0.534], ["Al", 0.27, 0.8727, 0.8377], ["O", 0.926, 0.0166, 0.6933], ["Al", 0.8095, 0.9463, 0.5098], ["Al", 0.3302, 0.454, 0.9263], ["Al", 0.7647, 0.4936, 0.8091], ["O", 0.0706, 0.6408, 0.819], ["O", 0.2337, 0.9012, 0.6378], ["O", 0.8612, 0.1948, 0.7606], ["N", 0.2335, 0.7946, 0.7875], ["Al", 0.9866, 0.9307, 0.735], ["O", 0.6246, 0.6715, 0.9786], ["O", 0.0833, 0.168, 0.4597], ["N", 0.3657, 0.2995, 0.723], ["N", 0.6549, 0.1757, 0.4597], ["O", 0.9562, 0.9278, 0.6223], ["O", 0.3156, 0.5113, 0.6158], ["O", 0.0927, 0.6375, 0.7375], ["Al", 0.2585, 0.0559, 0.6439], ["O", 0.619, 0.3439, 0.7275], ["O", 0.4611, 0.2237, 0.8128], ["N", 0.9629, 0.571, 0.6684], ["O", 0.6981, 0.0417, 0.9388], ["N", 0.2852, 0.7197, 0.4992], ["O", 0.6744, 0.9866, 0.5333], ["O", 0.5712, 0.8958, 0.7128], ["N", 0.3967, 0.4127, 0.9768], ["Si", 0.7991, 0.0972, 0.7901], ["N", 0.2019, 0.459, 0.692], ["Al", 0.3144, 0.9108, 0.7594], ["O", 0.8771, 0.3818, 0.9853], ["Al", 0.3216, 0.6708, 0.6242], ["O", 0.3369, 0.8448, 0.7065], ["Al", 0.8076, 0.3656, 0.935], ["N", 0.6988, 0.6764, 0.6151], ["O", 0.067, 0.1747, 0.887], ["Al", 0.7468, 0.5472, 0.5787], ["O", 0.0965, 0.8548, 0.7063], ["O", 0.3462, 0.6177, 0.9254], ["Si", 0.5402, 0.5144, 0.8078], ["N", 0.885, 0.173, 0.6218], ["N", 0.8723, 0.3708, 0.4647], ["O", 0.2222, 0.4874, 0.5413], ["O", 0.5685, 0.1872, 0.8828], ["O", 0.0263, 0.7129, 0.5407], ["O", 0.2199, 0.183, 0.8223], ["N", 0.1429, 0.9649, 0.8537], ["Si", 0.6407, 0.0212, 0.7201], ["Si", 0.9355, 0.2835, 0.5881], ["O", 0.7354, 0.5086, 0.9424], ["O", 0.9082, 0.8971, 0.9645], ["O", 0.6526, 0.2775, 0.5424], ["Al", 0.5807, 0.5673, 0.6492], ["Al", 0.0056, 0.0684, 0.6474], ["Si", 0.2256, 0.3732, 0.7389], ["Si", 0.103, 0.7256, 0.7786], ["Si", 0.0924, 0.4744, 0.9076], ["Al", 0.8133, 0.6627, 0.6663], ["O", 0.3111, 0.1114, 0.8909], ["O", 0.3918, 0.3389, 0.8951], ["O", 0.4547, 0.2205, 0.4975], ["O", 0.2015, 0.4575, 0.874], ["Al", 0.9188, 0.4277, 0.6478], ["N", 0.4739, 0.7169, 0.641], ["Si", 0.4198, 0.2009, 0.9052], ["N", 0.7036, 0.0651, 0.6715], ["Si", 0.9652, 0.6544, 0.8549], ["Si", 0.5924, 0.2753, 0.494], ["O", 0.8861, 0.0286, 0.822]]}, "structure_after_r2scan": {"lattice_angstrom": [[11.115, 0.0, 0.0], [0.0, 11.115, 0.0], [0.0, 0.0, 32.014]], "sites_fractional": [["Ga", 0.9906, 0.017, 0.4392], ["Ga", 0.2031, 0.2236, 0.4271], ["Ga", 0.9864, 0.4812, 0.4366], ["Ga", 0.2265, 0.7122, 0.4433], ["Ga", 0.543, 0.0423, 0.4433], ["Ga", 0.7536, 0.2656, 0.4254], ["Ga", 0.5436, 0.5019, 0.4328], ["Ga", 0.7546, 0.7461, 0.4309], ["P", 0.1199, 0.3793, 0.3897], ["As", 0.3748, 0.1209, 0.3968], ["P", 0.1215, 0.871, 0.4014], ["As", 0.3786, 0.6184, 0.3971], ["P", 0.6294, 0.3781, 0.3814], ["As", 0.8757, 0.1234, 0.3864], ["P", 0.626, 0.8843, 0.395], ["As", 0.8838, 0.6218, 0.3884], ["Ga", 0.0048, 0.2494, 0.3455], ["Ga", 0.2438, 0.995, 0.3514], ["Ga", 0.0098, 0.7537, 0.3491], ["Ga", 0.2515, 0.5031, 0.3484], ["Ga", 0.4985, 0.2469, 0.3473], ["Ga", 0.742, 0.9965, 0.3469], ["Ga", 0.5036, 0.7527, 0.3512], ["Ga", 0.7513, 0.5068, 0.3444], ["P", 0.125, 0.125, 0.3038], ["As", 0.375, 0.375, 0.3038], ["P", 0.125, 0.625, 0.3038], ["As", 0.375, 0.875, 0.3038], ["P", 0.625, 0.125, 0.3038], ["As", 0.875, 0.375, 0.3038], ["P", 0.625, 0.625, 0.3038], ["As", 0.875, 0.875, 0.3038], ["Ga", 0.0044, 0.0, 0.2604], ["Ga", 0.2456, 0.25, 0.2604], ["Ga", 0.0044, 0.5, 0.2604], ["Ga", 0.2456, 0.75, 0.2604], ["Ga", 0.5044, 0.0, 0.2604], ["Ga", 0.7456, 0.25, 0.2604], ["Ga", 0.5044, 0.5, 0.2604], ["Ga", 0.7456, 0.75, 0.2604], ["P", 0.125, 0.375, 0.217], ["As", 0.375, 0.125, 0.217], ["P", 0.125, 0.875, 0.217], ["As", 0.375, 0.625, 0.217], ["P", 0.625, 0.375, 0.217], ["As", 0.875, 0.125, 0.217], ["P", 0.625, 0.875, 0.217], ["As", 0.875, 0.625, 0.217], ["Ga", 0.0044, 0.25, 0.1736], ["Ga", 0.2456, 0.0, 0.1736], ["Ga", 0.0044, 0.75, 0.1736], ["Ga", 0.2456, 0.5, 0.1736], ["Ga", 0.5044, 0.25, 0.1736], ["Ga", 0.7456, 0.0, 0.1736], ["Ga", 0.5044, 0.75, 0.1736], ["Ga", 0.7456, 0.5, 0.1736], ["P", 0.125, 0.125, 0.1302], ["As", 0.375, 0.375, 0.1302], ["P", 0.125, 0.625, 0.1302], ["As", 0.375, 0.875, 0.1302], ["P", 0.625, 0.125, 0.1302], ["As", 0.875, 0.375, 0.1302], ["P", 0.625, 0.625, 0.1302], ["As", 0.875, 0.875, 0.1302], ["Ga", 0.0004, 0.0065, 0.0873], ["Ga", 0.2526, 0.2368, 0.0873], ["Ga", 0.9984, 0.5106, 0.087], ["Ga", 0.2462, 0.7482, 0.0885], ["Ga", 0.5075, 0.0026, 0.0851], ["Ga", 0.7401, 0.2503, 0.0852], ["Ga", 0.5029, 0.5019, 0.0863], ["Ga", 0.7442, 0.7516, 0.0838], ["P", 0.122, 0.3697, 0.0496], ["As", 0.3903, 0.1317, 0.0387], ["P", 0.1331, 0.8863, 0.0471], ["As", 0.3621, 0.6207, 0.0434], ["P", 0.6195, 0.3766, 0.0425], ["As", 0.8604, 0.1073, 0.0387], ["P", 0.6242, 0.8792, 0.0378], ["As", 0.8861, 0.6416, 0.0379], ["Ga", 0.9671, 0.2774, 0.0153], ["Ga", 0.2961, 0.9577, 0.0067], ["Ga", 0.0212, 0.7895, 0.9977], ["Ga", 0.2613, 0.4548, 0.0055], ["Ga", 0.5003, 0.2833, 0.9849], ["Ga", 0.762, 0.9677, 0.9839], ["Ga", 0.4887, 0.7474, 0.0011], ["Ga", 0.7538, 0.4974, 0.0043], ["N", 0.1284, 0.1184, 0.6794], ["O", 0.5237, 0.111, 0.7322], ["O", 0.6401, 0.5882, 0.7923], ["Al", 0.7398, 0.4923, 0.4832], ["O", 0.8439, 0.8379, 0.5528], ["Al", 0.9407, 0.2242, 0.4891], ["O", 0.8339, 0.4248, 0.7617], ["Si", 0.3917, 0.1383, 0.7117], ["O", 0.3453, 0.8306, 0.972], ["Al", 0.8142, 0.9289, 0.6606], ["Si", 0.5613, 0.7702, 0.6024], ["O", 0.1339, 0.1175, 0.6067], ["O", 0.5848, 0.6667, 0.897], ["Al", 0.4574, 0.8631, 0.6716], ["O", 0.458, 0.0696, 0.5625], ["Al", 0.1064, 0.1154, 0.5509], ["O", 0.9777, 0.8186, 0.7792], ["N", 0.4157, 0.3262, 0.5675], ["O", 0.0923, 0.5891, 0.4655], ["O", 0.6771, 0.603, 0.4466], ["N", 0.7948, 0.5856, 0.5276], ["O", 0.654, 0.2713, 0.9524], ["O", 0.2866, 0.2902, 0.6378], ["Si", 0.3151, 0.419, 0.6588], ["O", 0.3646, 0.956, 0.8076], ["O", 0.0555, 0.0313, 0.7595], ["O", 0.6792, 0.1455, 0.8166], ["O", 0.446, 0.1535, 0.9509], ["N", 0.4917, 0.8074, 0.5536], ["Al", 0.337, 0.1136, 0.7999], ["Si", 0.1678, 0.0966, 0.8626], ["N", 0.4011, 0.0593, 0.6627], ["O", 0.8857, 0.0624, 0.4849], ["Si", 0.3368, 0.4628, 0.563], ["O", 0.0147, 0.5873, 0.8969], ["Al", 0.2695, 0.4861, 0.8273], ["Al", 0.2513, 0.7502, 0.931], ["N", 0.591, 0.4177, 0.4811], ["O", 0.9708, 0.3683, 0.9079], ["O", 0.8023, 0.3206, 0.6756], ["O", 0.8445, 0.5576, 0.8426], ["O", 0.6037, 0.4578, 0.598], ["Si", 0.1325, 0.1266, 0.734], ["Si", 0.1953, 0.8184, 0.679], ["O", 0.9445, 0.3018, 0.8288], ["Si", 0.3678, 0.7148, 0.5393], ["O", 0.8128, 0.7069, 0.9316], ["O", 0.2459, 0.1623, 0.5338], ["N", 0.0852, 0.7659, 0.9444], ["N", 0.0919, 0.2721, 0.7452], ["N", 0.619, 0.3868, 0.8258], ["O", 0.3241, 0.7859, 0.8805], ["Si", 0.6774, 0.1634, 0.9173], ["Si", 0.0881, 0.5745, 0.69], ["N", 0.4517, 0.4653, 0.6753], ["Si", 0.4733, 0.3931, 0.7223], ["Al", 0.14, 0.2507, 0.6439], ["N", 0.2839, 0.0729, 0.7436], ["Si", 0.5681, 0.3188, 0.5835], ["Al", 0.9445, 0.2986, 0.7743], ["Si", 0.6823, 0.6414, 0.9327], ["O", 0.0672, 0.968, 0.5433], ["O", 0.0255, 0.3385, 0.6231], ["O", 0.2624, 0.7223, 0.5761], ["Al", 0.7359, 0.4098, 0.7176], ["O", 0.8378, 0.4064, 0.5946], ["O", 0.6989, 0.5391, 0.6839], ["O", 0.8033, 0.7948, 0.6854], ["N", 0.8046, 0.2267, 0.8979], ["Al", 0.9926, 0.8631, 0.5713], ["O", 0.4248, 0.5763, 0.5501], ["Al", 0.9821, 0.9096, 0.8319], ["Al", 0.4328, 0.6581, 0.8815], ["O", 0.1643, 0.4553, 0.9491], ["Si", 0.5798, 0.2418, 0.8302], ["Si", 0.8688, 0.7181, 0.5206], ["O", 0.4542, 0.4754, 0.7628], ["N", 0.9353, 0.7904, 0.8691], ["N", 0.4127, 0.5551, 0.8382], ["Al", 0.5448, 0.0712, 0.6307], ["Si", 0.9414, 0.2508, 0.8754], ["O", 0.1871, 0.675, 0.663], ["Si", 0.7438, 0.1947, 0.6487], ["O", 0.2222, 0.4463, 0.7789], ["O", 0.5642, 0.9079, 0.624], ["O", 0.4666, 0.9598, 0.4859], ["Al", 0.1467, 0.6207, 0.5181], ["N", 0.9869, 0.2341, 0.5432], ["Si", 0.9381, 0.7868, 0.9224], ["Si", 0.3829, 0.1907, 0.5407], ["O", 0.7246, 0.9921, 0.7559], ["N", 0.8367, 0.8049, 0.4773], ["N", 0.611, 0.2222, 0.622], ["Si", 0.5212, 0.952, 0.5323], ["Al", 0.2583, 0.8618, 0.8369], ["O", 0.9141, 0.0087, 0.6925], ["Al", 0.8005, 0.9421, 0.509], ["Al", 0.3213, 0.4441, 0.9254], ["Al", 0.7512, 0.4845, 0.8081], ["O", 0.0597, 0.6301, 0.8183], ["O", 0.2198, 0.8923, 0.6368], ["O", 0.8481, 0.1849, 0.7599], ["N", 0.2215, 0.784, 0.7864], ["Al", 0.9737, 0.9216, 0.7342], ["O", 0.6167, 0.6673, 0.9777], ["O", 0.0748, 0.1655, 0.4584], ["N", 0.3511, 0.2915, 0.7212], ["N", 0.6454, 0.1725, 0.4583], ["O", 0.9452, 0.9199, 0.6216], ["O", 0.3014, 0.5046, 0.6143], ["O", 0.078, 0.6279, 0.7366], ["Al", 0.2448, 0.0471, 0.6427], ["O", 0.6043, 0.3344, 0.7247], ["O", 0.4495, 0.2124, 0.8121], ["N", 0.9488, 0.5642, 0.6668], ["O", 0.6886, 0.0323, 0.9382], ["N", 0.2755, 0.7155, 0.4979], ["O", 0.6628, 0.9803, 0.5313], ["O", 0.5575, 0.8876, 0.7113], ["N", 0.3887, 0.4027, 0.9758], ["Si", 0.7859, 0.0869, 0.7894], ["N", 0.1863, 0.4503, 0.6906], ["Al", 0.3008, 0.9015, 0.7586], ["O", 0.8692, 0.3733, 0.9851], ["Al", 0.3071, 0.6637, 0.6229], ["O", 0.322, 0.8368, 0.7055], ["Al", 0.797, 0.3555, 0.9353], ["N", 0.6834, 0.6688, 0.614], ["O", 0.0545, 0.1633, 0.8864], ["Al", 0.733, 0.5399, 0.5776], ["O", 0.0808, 0.8445, 0.7047], ["O", 0.3374, 0.608, 0.9245], ["Si", 0.527, 0.505, 0.8066], ["N", 0.8716, 0.164, 0.6205], ["N", 0.8647, 0.3677, 0.4637], ["O", 0.2105, 0.4822, 0.5392], ["O", 0.5573, 0.1784, 0.8822], ["O", 0.0153, 0.7082, 0.5402], ["O", 0.2071, 0.1723, 0.8218], ["N", 0.1307, 0.9537, 0.8527], ["Si", 0.6272, 0.0124, 0.7191], ["Si", 0.9227, 0.2754, 0.5872], ["O", 0.7262, 0.4996, 0.9424], ["O", 0.9018, 0.8883, 0.9632], ["O", 0.6388, 0.2718, 0.5413], ["Al", 0.5667, 0.5605, 0.648], ["Al", 0.9932, 0.0612, 0.6464], ["Si", 0.2111, 0.3654, 0.7379], ["Si", 0.0905, 0.7156, 0.7779], ["Si", 0.0827, 0.4648, 0.9069], ["Al", 0.7989, 0.6546, 0.6655], ["O", 0.2991, 0.1004, 0.8901], ["O", 0.3789, 0.3274, 0.8944], ["O", 0.4429, 0.2167, 0.4955], ["O", 0.189, 0.4488, 0.8724], ["Al", 0.905, 0.4197, 0.6468], ["N", 0.4591, 0.7108, 0.6396], ["Si", 0.4079, 0.1899, 0.9046], ["N", 0.6909, 0.0566, 0.6705], ["Si", 0.9537, 0.6434, 0.8542], ["Si", 0.5811, 0.2711, 0.4926], ["O", 0.8735, 0.0165, 0.8206]]}, "definitions": "The barrier for holes is the channel's valence edge less the insulator's, and that for electrons is the insulator's conduction edge less the channel's. By our own rule, the glass's valence edge passes over one filled level for every 20 anions, which in oxides usually puts it 0.2 to 0.7 eV under the highest, and with nitrogen can put it further. Its conduction edge passes over up to as many empty levels that are spread over fewer than ten atoms.", "run_times": ["r²SCAN and HSE06 on the channel's crystal in our DFT code (8 atoms): 49 s on 16 vCPUs (AMD EPYC).", "melt, quench and vibrations of the glass with PET-MAD, 6 runs (126 atoms): 1,967 to 2,327 s each on 4 vCPUs (Intel Xeon).", "r²SCAN relaxation of the glass in our DFT code, 6 runs (126 atoms): 115 to 253 s each on 16 vCPUs (AMD EPYC, Intel Xeon).", "levels of the glass in our DFT code, once with HSE06 and twice with dielectric-dependent PBE0, 6 runs (126 atoms): 173 to 290 s each on 16 vCPUs (AMD EPYC, Intel Xeon).", "melt and quench of the insulator on the channel with PET-MAD, 10 runs (250 atoms): 759 to 1,618 s each on 16 vCPUs (AMD EPYC, Intel Xeon).", "r²SCAN relaxation of the stack in our DFT code, 10 runs (250 atoms): 157 to 371 s each on 16 vCPUs (AMD EPYC, Intel Xeon)."]}